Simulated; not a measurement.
{"formula": "Cs3Na2VF9", "space_group": "C2/m", "property": "band gap", "method": {"name": "HSE06, without phonons or spin–orbit coupling", "program": "dft", "known_error": "In our tests on 44 magnetic insulators of 3d metals, HSE06 missed the measured gap, mostly an edge of absorption, by 0.7 eV on average, and was usually too wide."}, "notes": ["Excitations within a partly filled d shell can absorb light far below this gap.", "Coordinates of k are in the reciprocal axes of the conventional cell.", "The remaining notes are on the crystal's structure and ground state.", "r²SCAN+U can choose the wrong magnetic order, or give one to a crystal that really has none.", "A U can give moments to a compound with one d electron that really has none, as it does the metal SrVO₃, and VO₂, whose ions really pair.", "With a U, an order of the d orbitals can distort a crystal far more than it really does."], "caution": "The crystal's structure or ground state is in some doubt; see the notes after the results.", "values": {"band_gap_eV": 3.37, "gap_type": "direct", "valence_top_at": "zone-boundary point k = (1, 0, −0.5)", "conduction_bottom_at": "zone-boundary point k = (1, 0, −0.5)", "least_direct_gap_eV": 3.37, "sizes_of_the_largest_moments_within_atomic_spheres_μB": {"V": 0.78}}, "structure": {"cell": {"a": 10.883, "b": 6.31, "c": 7.71, "beta": 90.04}, "sites": [["Cs", "2a", 0, 0, 0], ["Cs", "4i", 0.3328, 0, 0.2953], ["Na", "4i", 0.3322, 0, 0.8436], ["V", "2c", 0, 0, 0.5], ["F", "2b", 0, 0.5, 0], ["F", "4e", 0.25, 0.25, 0], ["F", "4i", 0.1423, 0, 0.6376], ["F", "8j", 0.0688, 0.211, 0.3652]], "relaxed_in": "r²SCAN+U (U = 1 eV on V)", "starting_structure": "a calculated one from the Alexandria database"}, "ground_state": {"method": "r²SCAN+U", "program": "dft", "energy_above_hull_meV_per_atom": 28, "band_gap_eV": 1.48, "magnetic_order": "ferromagnetic", "kind_of_order_is_decided_in_this_method": false}, "notes_on_the_results": {"notes": ["Both edges belong to the majority spin.", "The valence bands are as high at the zone-boundary point k = (0, 0, 0.5), to within 0.01 eV.", "The conduction bands are as low at the zone-boundary point k = (1, 0, 0), to within 0.01 eV.", "The remaining notes are on the crystal's structure and ground state.", "The crystal's structure is within 0.1 Å of space group P-3m1.", "The crystal's relaxation began in space group P-3m1 with 15 atoms in the primitive cell, and didn't keep that symmetry.", "The magnetic order is undecided, since the lowest states are too close to rank with confidence."]}, "run_times": {"this_property": ["HSE06 single point with band energies (15 atoms, 36 k-points, bands at 3 k-points, spin-polarised): 63 s on 16 vCPUs (Intel Xeon)."]}}